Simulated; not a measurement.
{"formula": "HfTcFeSb", "space_group": "F-43m", "property": "Bader charges", "method": {"name": "r²SCAN, with Bader's analysis of the density", "program": "our DFT code", "known_error": "In our tests on over 100 crystals, our DFT code's and VASP's mean charges of an element differed by 0.01 e in the median, and by about 0.3 e at most, in perchlorates, where our DFT code's match a calculation with all the electrons."}, "notes": ["A Bader charge is not an oxidation state: in a salt it's usually smaller, and in an alloy it also counts how the atoms share the space.", "Our own script averages the atoms' charges, and gives any maximum of the density on a bond between two like atoms of a non-metal or metalloid to those atoms.", "The values leave out spin–orbit coupling.", "The remaining notes are on the crystal's structure and ground state.", "r²SCAN puts the magnetic metals Cr, Fe and Co too low in energy beside many of their compounds, so one that has been made can seem unstable, most of all where that element is among its competing phases."], "caution": "The crystal's structure or ground state is in some doubt; see the notes after the results.", "values": {"mean_charges_e": {"Hf": 1.44, "Tc": -0.88, "Fe": -0.38, "Sb": -0.18}, "mean_basin_volumes_Å3": {"Hf": 12.8, "Tc": 17.9, "Fe": 13.5, "Sb": 18.7}}, "structure": {"cell": {"a": 6.31}, "sites": [["Hf", "4a", 0, 0, 0], ["Tc", "4c", 0.25, 0.25, 0.25], ["Fe", "4d", 0.75, 0.75, 0.75], ["Sb", "4b", 0.5, 0.5, 0.5]], "relaxed_in": "r²SCAN", "starting_structure": "a calculated one from the Open Quantum Materials Database"}, "ground_state": {"method": "r²SCAN", "program": "our DFT code", "energy_above_hull_meV_per_atom": 169, "magnetic_order": "none"}, "notes_on_the_results": {"notes": ["The remaining notes are on the crystal's structure and ground state.", "Without spin–orbit coupling, a narrow gap in r²SCAN of a compound of Sb, Te, Hg or Tl can be too wide as well as too narrow."]}, "run_times": {"this_property": ["Our DFT code, r²SCAN single point with Bader charges (4 atoms, 9×9×9 k-mesh): 14 s on 4 vCPUs (Intel Xeon)."]}}